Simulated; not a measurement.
{"formula": "BaZnGa3", "space_group": "I-4m2", "property": "optical response and colour of a metal", "method": {"name": "r²SCAN", "program": "dft", "known_error": "In our tests on 21 metals, its reflectance near 633 nm missed the measured one by 4 percentage points in the median, but by 19 to 28 in copper, TiN and AuAl₂, and in an earlier test by 38 in VN."}, "notes": ["The spectrum is that of independent particles, without local fields or spin–orbit coupling. The free electrons' damping isn't calculated, but taken as 0.1 eV. The transitions between bands are smeared by 0.1 eV, and their lifetimes, which would smooth peaks and dips, are left out.", "A reflectance is a flat surface's at normal incidence, and the colour is that of its mirror reflection in daylight. They and ε are means over polarisations. The film is free-standing and has that mean ε, and the sunlight is AM1.5G. The sphere is far smaller than the wavelength, and a value for a range is a mean over photon energy.", "The lowest plasmon is taken as the first energy at which ε₁ rises through zero with an ε₂ under 2, or under 5 if that zero is sharp. The strongest peak of energy loss can lie far higher. Over 8 eV ε₁ often grazes zero, so the plasmon can be many eV wide, and another zero could have counted. Its energy hasn't been tested against measurement."], "values": {"unscreened_plasma_energy_of_free_electrons_eV": 4.87, "least_unscreened_plasma_energy_over_polarisations_eV": 4.24, "polarisation_of_plasmon_and_onset": "across c", "lowest_plasmon_eV": 11.94, "interband_onset_eV": null, "reflectance_percent": {"450 nm": 58, "550 nm": 58, "633 nm": 54, "650 nm": 53}, "permittivity_at_633_nm": {"ε1": 7.1, "ε2": 26}, "interband_ε2": {"0.5 eV": 69, "0.75 eV": 26, "1 eV": 15, "1.25 eV": 15, "1.5 eV": 18, "2 eV": 26, "3 eV": 17, "5 eV": 5.8}, "colour_CIELAB": {"L*": 80, "a*": -2, "b*": -1, "C*": 2}, "sunlight_absorbed_by_an_opaque_piece_percent": 41, "daylight_through_a_10_nm_film_percent": 17, "width_of_hyperbolic_range_eV": 0.0, "absorption_of_a_small_sphere_in_water_um2_per_um3": {"400 to 700 nm": 12, "700 to 1350 nm": 6.8}, "mean_interband_ε2_from_800_to_2500_nm": 24}, "structure": {"cell": {"a": 4.485, "c": 10.953}, "sites": [["Ba", "2a", 0, 0, 0], ["Zn", "2c", 0, 0.5, 0.25], ["Ga", "2d", 0, 0.5, 0.75], ["Ga", "4e", 0, 0, 0.3788]], "relaxed_in": "r²SCAN", "starting_structure": "a calculated one from the Alexandria database"}, "ground_state": {"method": "r²SCAN", "program": "dft", "energy_above_hull_meV_per_atom": 5, "magnetic_order": "none"}, "notes_on_the_results": {"notes": ["The free electrons' plasma energy is 4.87 eV (5.2 across c and 4.2 along c). The plasmon is given for light polarised across c, where the crystal conducts best. That polarisation's ε₁ first rises through zero at 1.38 eV, but with an ε₂ of 15 that is too damped to count as a plasmon. The lowest zero that is sharp, or has little loss, is the plasmon at 11.94 eV.", "Up to 8 eV, the mean ε₂ of the transitions between bands has a local peak of 27 at 2.1 eV. For light polarised across c, the ε₂ of the transitions between bands is already over 1 at 0.3 eV, the lowest energy that is looked at, so no onset is given. A clear window, in which it stays under 1 just above the plasmon, is looked for only where the plasmon lies under 5 eV.", "Between 0.5 and 5 eV, a small sphere of it in water absorbs with its most prominent peak at 1.32 eV, where its cross-section for each volume is 8.2 μm² per μm³ and ε is −2.1 + 15i for the polarisation that absorbs most. By 5 eV that cross-section has risen further, to 88. The sphere's plasmon needs ε₁ near −3.5 and a small ε₂.", "From 1.07 eV to 1.37 eV, ε₁ is negative for one polarisation and positive for another, and that is the widest of several such stretches. But to count as hyperbolic it has to be larger in size than ε₂ in both, and no such range is 0.05 eV wide. Within that stretch it comes nearest at 1.28 eV, where ε is −3.8 + 15i across c and 5.7 + 21i along c."]}, "run_times": {"this_property": ["r²SCAN single point with independent-particle optics (5 atoms, 512 k-points, 37 empty bands, k·p interpolation between the k-points): 5.5 min on 4 vCPUs (AMD EPYC)."]}}